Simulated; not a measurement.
{"property": "core-level binding energies and their shifts (XPS)", "surface": "α-cristobalite SiO₂(101) with 4.9 single silanols per nm²", "species": "What this step leaves on the surface.", "step": "Co-reactant's ligand exchange, on α-cristobalite SiO₂(101) with 4.9 single silanols per nm²: first SbBr₃ binds at O–H and loses Br as HBr; and in this step H₂O replaces the grafted group's Br with OH, releasing HBr", "equation": "O–SbBr₂* + H₂O → O–SbBr(OH)* + HBr", "notation": "A star marks what is bound to the surface. The atoms before a grafted atom count the surface's hydrogens that its ligands have taken, and it may be bonded to more.", "molecules": ["SbBr₃, antimony tribromide", "H₂O, water", "HBr, hydrogen bromide"], "structure_from": "r²SCAN+rVV10 in our DFT code relaxed it, after a search with a learned potential. In that functional the step's energy is +0.52 eV, where a negative one is downhill. That doesn't show that the step occurs, and the product may have lower forms.", "series": ["Core levels after a step on α-cristobalite SiO₂(101) with 4.9 single silanols per nm²: first MBr₃ binds at O–H and loses Br as HBr; and in this step H₂O replaces the grafted group's Br with OH, releasing HBr, changing the central atom M", "Core levels after a step on α-cristobalite SiO₂(101) with 4.9 single silanols per nm²: first SbL₃ binds at O–H and loses L as HL; and in this step H₂O replaces the grafted group's L with OH, releasing HL, changing the ligand L"], "slab": "The slab was cut from the bulk crystal, with two sheets of tetrahedra. Its lowest layers are held at the bulk's places, and their cut bonds are capped with H. Its top was annealed with the learned potential PET-MAD-S 1.6, and r²SCAN+rVV10 then chose among several forms. Here its cell has 65 O, 32 Si, 16 H, Sb and Br in all, on 1.63 nm², which makes 0.61 of the added species per nm².", "definition": "A binding energy is the energy that takes one electron out of that atom's core shell, with the other electrons relaxed and the nuclei held, as in the main line of an X-ray photoelectron spectrum (XPS). It counts from the clean face's vacuum level, with the substrate's own lines held where they are on the clean face, as spectra are aligned in practice. A measured spectrum counts from the sample's Fermi level, and so lies several eV lower, so it's the distances between the lines here, the substrate's included, that compare with one. A shift is this line less the other, so that a positive one is a higher binding energy. Its initial-state part is the change in the depth of the shell's Kohn–Sham level without a hole, and its final-state part is the rest, which is negative where the hole is better screened. Satellites, multiplets and vibrations are left out.", "method": "Plane-wave PAW DFT in VASP 6.6.1, in r²SCAN, HSE06 and PBEsol, all on that one structure, with a cutoff of 450 eV, real-space projectors, Gaussian smearing of 0.05 eV, the Γ point, and the Coulomb kernel cut off across the vacuum. The PAW files are O, Si_GW, H, Sb_d_GW and Br_GW. Each energy is the difference of two self-consistent total energies, with and without the hole (ΔSCF). The hole is spherical and has no spin, and the rest of the core is frozen. The runs have no spin. The electron leaves the slab. Our own classical correction turns the thin slab, with a hole in every cell, into a thick solid with one hole. It treats the hole as a charge in a layered dielectric (after Komsa and Pasquarello, Phys. Rev. Lett. 110, 095505, 2013), whose permittivity is the slab's own answer to a field in r²SCAN. With a hole the bands' fillings are held, with few or no empty bands, so VASP's warnings of too few bands and of their order are expected. The energy is minimised until a step gains under 3 meV, or for at most 16 steps (twice, if those still gain over 30), in PBEsol from the ground state's orbitals, and then in each other functional from the last one's. That aims at the state which grows out of the ground state, though where the hole pulls an empty level down, electrons can drift into it. Charges are Bader's, from critic2, and count the hole's own. They're only a rough guide to a shift, since a hole makes its atom's basin swell, and the border between two atoms of one element moves easily. So a species' gain of Bader electrons overstates what the hole draws from the slab, most of all where its atom is bonded to the surface. A bond here is a distance within about 0.4 Å of the sum of two covalent radii.", "scale": "The calculation gives only differences, so each functional is made to match one measured line of each element, which no shift depends on: Sb 3d5/2 at 528.2 eV from the Fermi level in antimony (as given by the X-Ray Data Booklet), with HSE06 made to match r²SCAN on SbH3 gas instead; Br 3d5/2 at 77.36 eV in HBr gas (as given by Beach, 1985); O 1s at 539.9 eV in H2O gas (as given by Ozaki et al., 2016); Si 2p3/2 at 107.1 eV in SiH4 gas (our estimate from the 107.3 eV that Ozaki et al., 2016 give for Si 2p, which we take for the doublet's centre). ", "known_errors": "Our lab check was on OH, water and small molecules on oxides, half of them on TiO₂. r²SCAN missed 14 measured shifts between two lines of one element in one sample by 0.30 eV on average, or 11% of their mean size (HSE06 by 0.31 eV and PBEsol by 0.29 eV), and by 1.1 at most, and had the right sign in 14 of the 14 of 0.2 eV or more. It missed 4 distances between lines of unlike elements by 0.34 eV on average, or 0.16% (HSE06 by 0.26 eV and PBEsol by 0.53 eV), and by 0.5 at most. That met our own marks. It had no case like this one, with such a species on this sort of substrate, so these values' errors may be larger. The scale of Sb is set in a metallic crystal, and carries over to other materials less well. On such scales r²SCAN's binding energies of gases were off from measurements by -0.1 to +0.1 eV for Sn, -1.2 to -0.3 eV for Ti, -1.1 to -0.3 eV for Cr, +0.3 to +0.4 eV for Fe and +0.2 to +0.9 eV for Co (at most 0.3%), and no other element was tested. A distance between such a line and another element's has that error too, and shifts between like compounds should be surer. On the molecules by which we chose the PAW files, r²SCAN's shifts differed on average from those of all-electron PySCF, whose whole core relaxes, by 0.01 eV for Sb (0%; 3 molecules; 0.03 eV in the final-state part alone), 0.08 eV for Br (3%; 4 molecules; 0.01 eV in the final-state part alone), 0.03 eV for O (2%; 8 molecules; 0.05 eV in the final-state part alone) and 0.18 eV for Si (7%; 6 molecules; 0.11 eV in the final-state part alone). In tests on a few insulators and semiconductors, a line moved by 0.03 eV on average and 0.16 at most with the holes twice as far apart, at the same coverage (21 holes, in PBEsol); by 0.03 eV on average and 0.10 at most with a thicker slab (9 holes, in PBEsol); by 0.01 eV on average and 0.08 at most with a finer k-mesh (15 holes, in PBEsol); by 0.03 eV on average and 0.13 at most with a cutoff of 600 eV and exact projectors (9 holes, in r²SCAN). Between our thin slabs of one compound, the distance of the substrate's own lines from each other varies by up to about 0.4 eV (0.7 in SrTiO₃). No shift of a surface species from a free molecule was checked against measurements, and such a one also has the error of the face's vacuum level. The lines are for this coverage, and include the field of the species in the other cells. In three PBEsol tests outside metals, a quarter of the coverage moved a line by 0.14 to 0.37 eV, or 14 to 27% of the species' change to the vacuum level. A line also depends on its structure: bonds 0.02 Å shorter moved one molecule's Hf 4f by 0.22 eV.", "substrate": {"about": "Its own lines are of a hole on one atom near the clean slab's middle, which is only 4 Å under its outermost atoms, moved by their initial-state shifts to the mean of that element's atoms there.", "binding_energy_eV": {"Si 2p3/2": {"r²SCAN": 108.64, "HSE06": 108.69, "PBEsol": 108.4}, "O 1s": {"r²SCAN": 537.97, "HSE06": 537.95, "PBEsol": 537.94}}, "electronic_permittivity_in_the_slab's_middle_in_r²SCAN": 2.2, "change_of_the_vacuum_level_from_the_clean_face's_in_r²SCAN_eV": -0.3}, "lines": [{"line": "Sb 3d5/2", "atom": "Sb1", "which_is": "Sb in BrHOSb, bonded to O and Br, and to O of the surface", "atoms_like_it_with_itself": 1, "bond_lengths_ang": {"O": [1.94], "Br": [2.55], "surface O": [1.93]}, "height_over_the_clean_face's_outermost_heavy_atom_ang": 1.5, "doubt": "Its energy was slow to settle, probably as electrons drifted into a level that the hole pulls down. So every functional's value may include some or all of that transfer, and a measured line may be split, or lie higher. ", "binding_energy_eV": {"r²SCAN": 537.05, "HSE06": 537.19, "PBEsol": 536.96}, "shifts": [{"from": "free SbBr3's Sb bonded to 3 Br", "eV": {"r²SCAN": -0.19, "HSE06": -0.14, "PBEsol": -0.2}, "initial-state_part_in_r²SCAN_eV": 0.04, "final-state_part_in_r²SCAN_eV": -0.23}], "in_r²SCAN": {"bader_charge_without_and_with_the_hole_e": [1.81, 2.13], "species'_gain_of_bader_electrons_with_the_hole": 0.24, "correction_for_the_hole's_images_already_included_eV": 2.2}}, {"line": "Br 3d5/2", "atom": "Br2", "which_is": "Br in BrHOSb, bonded to Sb", "atoms_like_it_with_itself": 1, "bond_lengths_ang": {"Sb": [2.55]}, "height_over_the_clean_face's_outermost_heavy_atom_ang": 2.1, "doubt": "Its energy was slow to settle, probably as electrons drifted into a level that the hole pulls down. So every functional's value may include some or all of that transfer, and a measured line may be split, or lie higher. ", "binding_energy_eV": {"r²SCAN": 75.71, "HSE06": 75.72, "PBEsol": 75.73}, "shifts": [{"from": "free SbBr3's Br bonded to Sb", "eV": {"r²SCAN": -0.14, "HSE06": -0.13, "PBEsol": -0.14}, "initial-state_part_in_r²SCAN_eV": 0.3, "final-state_part_in_r²SCAN_eV": -0.44}], "in_r²SCAN": {"bader_charge_without_and_with_the_hole_e": [-0.52, 0.14], "species'_gain_of_bader_electrons_with_the_hole": 0.14, "correction_for_the_hole's_images_already_included_eV": 2.24}}, {"line": "O 1s", "atom": "O3", "which_is": "O in BrHOSb, bonded to H and Sb", "atoms_like_it_with_itself": 1, "bond_lengths_ang": {"H": [0.98], "Sb": [1.94]}, "hydrogen_bonds": ["accepted from O, 1.83 Å from the H", "donated to O, 1.87 Å from the H"], "height_over_the_clean_face's_outermost_heavy_atom_ang": 1.5, "doubt": "Its energy was slow to settle, probably as electrons drifted into a level that the hole pulls down. So every functional's value may include some or all of that transfer, and a measured line may be split, or lie higher. ", "binding_energy_eV": {"r²SCAN": 537.8, "HSE06": 537.79, "PBEsol": 537.85}, "shifts": [{"from": "the substrate's own line", "eV": {"r²SCAN": -0.17, "HSE06": -0.16, "PBEsol": -0.09}, "initial-state_part_in_r²SCAN_eV": 0.26, "final-state_part_in_r²SCAN_eV": -0.43}, {"from": "free H2O's O bonded to 2 H", "eV": {"r²SCAN": -2.1, "HSE06": -2.11, "PBEsol": -2.05}, "initial-state_part_in_r²SCAN_eV": 0.84, "final-state_part_in_r²SCAN_eV": -2.94}], "in_r²SCAN": {"bader_charge_without_and_with_the_hole_e": [-1.28, -0.79], "species'_gain_of_bader_electrons_with_the_hole": 0.17, "correction_for_the_hole's_images_already_included_eV": 2.19}}, {"line": "O 1s", "atom": "O4", "which_is": "surface O bonded to Si, and to Sb of the species", "atoms_like_it_with_itself": 1, "bond_lengths_ang": {"Si": [1.61], "species Sb": [1.93]}, "height_over_the_clean_face's_outermost_heavy_atom_ang": -0.4, "doubt": "Its energy was slow to settle, probably as electrons drifted into a level that the hole pulls down. So every functional's value may include some or all of that transfer, and a measured line may be split, or lie higher. ", "binding_energy_eV": {"r²SCAN": 537.44, "HSE06": 537.4, "PBEsol": 537.48}, "shifts": [{"from": "the substrate's own line", "eV": {"r²SCAN": -0.53, "HSE06": -0.55, "PBEsol": -0.46}, "initial-state_part_in_r²SCAN_eV": 0.13, "final-state_part_in_r²SCAN_eV": -0.66}], "in_r²SCAN": {"bader_charge_without_and_with_the_hole_e": [-1.46, -0.85], "correction_for_the_hole's_images_already_included_eV": 2.09}}], "agreement_of_the_functionals": {"shifts_whose_sign_they_agree_on": 4, "shifts_whose_sign_they_disagree_on": 0, "other_shifts_within_0.1_eV_of_zero_in_one_or_more": 1, "their_mean_span": "0.06 eV, or 10% of the shifts' mean size"}, "clean_face's_top_atoms'_binding_energies_in_r²SCAN_eV": ["O bonded to H and Si, 0.3 Å deep: 538.52", "O bonded to 2 Si, 1.3 Å deep: 538.13", "O bonded to 2 Si, 1.9 Å deep: 538.04", "O bonded to 2 Si, 2.9 Å deep: 537.98"], "structure": {"about": "In Å, with z along the outward normal. The atoms with lines are numbered, and the rest of the species and the slab's nearest atoms follow.", "cell_ang": [[12.857, 0.0, 0.0], [-2.052, 12.692, 0.0], [0.0, 0.0, 21.0]], "atoms": ["Sb1 0.00 0.00 0.00", "Br2 -2.17 1.20 0.62", "O3 1.13 1.58 0.00", "O4 -0.40 0.07 -1.89", "H 0.73 2.33 -0.48", "Si -0.41 -0.65 -3.33", "H 2.67 0.95 -0.78", "O -0.37 3.56 -1.36", "H -1.24 3.22 -1.12", "O 0.22 0.40 -4.39", "O -1.91 -1.08 -3.75", "O 0.45 -2.02 -3.32", "O 3.24 0.42 -1.36", "H -3.87 2.57 -1.07", "O 2.15 1.90 -3.26", "Si -0.23 4.19 -2.86", "Si 0.97 1.84 -4.35", "O -3.26 1.10 -3.36", "O -3.86 3.17 -1.82", "Si -3.39 -0.45 -3.81"]}, "run_times": ["the ground state of a slab in VASP, in PBEsol and then r²SCAN and then HSE06, with its answer to a field (115 atoms): 3,231 s on 16 vCPUs (AMD EPYC).", "a core hole of a slab in VASP, in PBEsol and then r²SCAN and then HSE06, 4 runs (115 atoms): 1,174 to 1,817 s each on 16 vCPUs (AMD EPYC, Intel Xeon)."]}